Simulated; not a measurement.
{"formula": "Nb5Mo4Pt", "space_group": "P4/mmm", "property": "electric field gradients and quadrupole couplings", "method": {"name": "r²SCAN", "program": "dft", "known_error": "These runs use's own PAW data, which differ from the ground state's."}, "notes": ["The gradients are for atoms at rest. Vzz is the tensor's principal value of largest size. A coupling is the size of eQVzz/h, for the isotope's tabulated quadrupole moment Q (Stone, IAEA, INDC(NDS)-0833, 2021). A site's number counts its element's sites in the structure's order.", "Spin–orbit coupling is left out, which can move the gradients at and beside Pt. In our tests it moved some heavy elements' by next to nothing, and Bi's in Bi₂Se₃ by over half.", "We haven't compared a gradient at Pt with measurement, so the known error doesn't cover it."], "caution": "Some of these results are doubtful; see the notes after them.", "values": {"sites": {"Nb1": {"Vzz_1e21_V_per_m2": null}, "Nb2": {"Vzz_1e21_V_per_m2": -1.23, "asymmetry": 0.0, "isotope": "93Nb", "quadrupole_coupling_size_MHz": 9.5, "highest_NQR_line_MHz": 1.58}, "Nb3": {"Vzz_1e21_V_per_m2": 3.8, "asymmetry": 0.0, "isotope": "93Nb", "quadrupole_coupling_size_MHz": 29.4, "highest_NQR_line_MHz": 4.9}, "Mo1": {"Vzz_1e21_V_per_m2": -0.52, "asymmetry": 0.0, "isotope": "95Mo", "quadrupole_coupling_size_MHz": 0.275, "highest_NQR_line_MHz": 0.082}, "Mo2": {"Vzz_1e21_V_per_m2": 3.09, "asymmetry": 0.0, "isotope": "95Mo", "quadrupole_coupling_size_MHz": 1.65, "highest_NQR_line_MHz": 0.494}, "Pt": {"Vzz_1e21_V_per_m2": -17.5, "asymmetry": 0.0, "Vzz_axis": "along c (towards a neighbouring Mo)"}}}, "structure": {"cell": {"a": 3.243, "c": 15.918}, "sites": [["Nb", "1a", 0, 0, 0], ["Nb", "2g", 0, 0, 0.2009], ["Nb", "2g", 0, 0, 0.3971], ["Mo", "2h", 0.5, 0.5, 0.1004], ["Mo", "2h", 0.5, 0.5, 0.3031], ["Pt", "1d", 0.5, 0.5, 0.5]], "relaxed_in": "r²SCAN", "starting_structure": "a calculated one from the Alexandria database"}, "ground_state": {"method": "r²SCAN", "program": "dft", "energy_above_hull_meV_per_atom": 47, "magnetic_order": "none"}, "notes_on_the_results": {"notes": ["In 10²¹ V/m², Vzz comes out as +0.05 (asymmetry 0.00) at Nb1. That isn't given as a value, since it changes much with the k-points.", "By Löwdin's projections in the DFT code, Pt's d orbitals hold 8.86 electrons, and dxy + dx²−y² − (dxz + dyz)/2 − dz² is +0.08, with z along the axis of Vzz. These counts move charge from anions to cations, so they compare only between sites with like neighbours, and to about 0.03 electron. A positive imbalance makes Vzz more positive, but uneven p orbitals, which aren't counted, often outweigh it.", "The gradient at Pt is what is left of large parts that cancel.", "At Nb2, Nb3, Mo1 and Mo2, a coarser mesh of k-points may change the gradient by up to a quarter, or by 0.04 × 10²¹ V/m² where it is small."]}, "run_times": {"this_property": ["r²SCAN single point with electric field gradients (10 atoms, 2,352 k-points): 63 s on 4 vCPUs (Intel Xeon).", "r²SCAN single point with electric field gradients on a coarser k-mesh as a check (10 atoms, 1,176 k-points): 61 s on 4 vCPUs (Intel Xeon).", "r²SCAN single point (10 atoms, 512 k-points): 28 s on 4 vCPUs (AMD EPYC).", "Together these used 10 vCPU-minutes."]}}